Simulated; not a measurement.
{"title": "A matched pair for the selective deposition of Ru: Ru(EtCp)₂, with NMe₃ as the inhibitor, on Cu(111) and on SiOCH", "precursor": "Ru(EtCp)₂ [bis(ethylcyclopentadienyl)ruthenium]", "inhibitor": "NMe₃ [trimethylamine]", "series": ["Selective deposition: Ru(EtCp)₂ [bis(ethylcyclopentadienyl)ruthenium], after each inhibitor, on two surfaces. The first is bare Cu(111), and the second is methylated amorphous SiO₂ (a model of SiOCH), with 2.8 Si–CH₃ and 1.4 OH per nm²"], "method": "Plane-wave PAW DFT, on periodic slabs. Learned potentials quenched any glass and proposed the poses and paths, and r²SCAN+rVV10 refined the lowest, so it gives the structures, bond lengths and charges. The other functionals' energies are single points on those structures, with hybrids only where the slab has a gap. A lower pose or path may exist, and only a few sorts of first reaction were searched. On a layer those were up to three sorts at what is left of the surface, and one attack on the inhibitor.", "known_errors": "Such calculations failed our test of whether they predict a measured selectivity. A kinetic rule, which we fixed beforehand, turned their energies into a call of growth on one surface, on the other, or with no selectivity. It was right for 22 of 50 published cases (44%), where always saying “no selectivity” is right for 25. Of the 25 selective cases it got 6 and had 3 backwards, and it called 9 of the other 25 selective. Where all the functionals agreed it was right for 19 of 38. On 24 further cases it got 11, as does that same guess. This tests the slabs, the energies and that rule together, and says nothing of any one energy's accuracy. The simpler comparisons of rates that are given here weren't tested themselves, and neither they nor the methods' agreement should be read as a forecast of whether or where a film grows. Each surface is one small, ideal patch, which is taken to stay as it is. A rate is that of the most reactive site that was found, however scarce, so a face with few such sites can seem as reactive as one with many. Steps, grain boundaries, dirt, later reactions, the precursor's decomposition in the gas and the growth of nuclei are left out, so a ratio of first steps' rates isn't a film's selectivity. This method's transition states missed our check against measurements: r²SCAN+rVV10 put 18 of 19, mostly of small molecules on silicon and metals, lower against the gas than experiments do, and was off by 0.38 eV on average (76% of their mean size, or 3.7 decades in a rate at 250 °C), and rev-vdW-DF2 by 0.30 eV (59%). A second check judged r²SCAN+rVV10's mean errors by pass marks that we fixed beforehand. Its measurements are mostly of small molecules, and its desorptions mostly of weakly bound ones, near 200 K. The 55 free-energy barriers to desorption from metals were 22% off, mostly too high, which passes, but is no better than guessing one value for all (rev-vdW-DF2 was 30% off, mostly too low, and misses). Without Au and Ag r²SCAN+rVV10's error is 32%, which would miss. The 31 on bare oxides and graphite were 18% off, which passes (rev-vdW-DF2 was 29% off, and misses). The 20 prefactors of desorption were 1.5 decades off, mostly too high, which only just passes, but is no better than guessing one value for all. The 16 free-energy barriers to a first reaction on metals were 26% off, mostly too low, which misses (rev-vdW-DF2 was 26% off, mostly too low, and misses). The 14 free-energy barriers to a layer's decomposition on metals were 51% off, mostly too high, which misses, and is no better than guessing one value for all (rev-vdW-DF2 was 50% off, and misses). The worst was four times too high, in a perfect layer that left its fragments no free site, and 3 more layers gave no value. The 10 chances that a precursor reacts at a collision were 4.2 decades off, too high in 8, which misses, and is no better than guessing one value for all (rev-vdW-DF2 was 4.0 decades off, too high in 8, and misses). About half of those references are our estimates from the dose that saturates a face, whereas the calculation is for its best site. The 12 chances that H₂ or CH₄ reacts at a collision with a metal were 1.6 decades off, too high in 12, which passes (rev-vdW-DF2 was 1.0 decades off, too high in 10, and passes). The 43 full layers' densities were 27% off, which misses. On metals the outcome was right for 42 of 43 molecules that react on heating, and 18 of 27 that leave whole, which misses. Another 5 of its slowest cases hadn't ended. No rate was checked for a precursor of Mo, Ru or Hf, on a native oxide, or for any precursor on a layer. The SiOCH slab may not be in its lowest form. ", "definitions": "Energies are electronic ones, in eV, with no zero-point term. A binding energy, a top and a reaction energy count from the surface and the molecule apart, and are negative where they lie lower. A reaction's top is its highest saddle, or what stands in for one, and its products may lie higher still. Its barrier is that top above the whole molecule's bound state, as it's given. No barrier was searched between that state and the gas or a path's start, so the desorption barrier is taken as the binding's size. A reaction's values are those of the site where its path was followed, and its product may lie lower at another. A table of the fastest reaction's rates takes each method's own fastest at each temperature. But on a layer each reaction's way in from the gas was followed too, and gives the top where it's the harder step. A star marks what is bound to the surface, and ·H a molecule or ligand that has taken up a hydrogen.", "rates": {"about": "Rates are by transition-state theory, from each named method's energies on r²SCAN+rVV10's structures, with a value for each temperature. The spread is the range of the methods' logarithms. rev-vdW-DF2 and optB88-vdW are close kin, so their agreement shows little. Gases are ideal, with their translation, rigid rotation, symmetry number and spin. Calculated vibrations are r²SCAN+rVV10's harmonic ones, of the whole molecule and of the surface's light atoms that it engages. A small imaginary one counts as real, and any under 50 cm⁻¹ is raised to that. Estimated vibrations come from a rule of ours, which turns a gas's rigid motions into soft vibrations and is fitted to calculated ones, so their prefactors are only typical ones. On 919 calculated states, most of them outside that fit, it misses the free energy's thermal part by 12% on average (about 13-fold in a rate at 280 °C), and by far more with bulky ligands, so it's shifted to match a like calculated state where there is one. Every site is taken to cover 0.2 nm², to match the calculated one, to ignore its neighbours and to trap each molecule that strikes it while it's empty. Desorption follows from that by detailed balance. “At once” marks a constant over kT/h, about 10¹³ s⁻¹, where this theory fails and no spread is given. A reaction's rate is how fast an unreacted site is converted for good, if that were its only reaction. A product can fall back until its by-product leaves, or until a further step uses it up, which is assumed to take a second. Only the time that a site spends unreacted is counted, so a rate can exceed that step's. An H atom that splits off an arriving molecule on a metal is assumed not to return. The rate includes the wait for a molecule, so it can't exceed the collisions, and methods that all reach that limit may still differ on the barrier. Tunnelling, other conformers and a weakly bound molecule's free gliding are left out, so the spread isn't the whole error. These are single steps on an ideal face, and not rates of growth.", "celsius": [150, 250, 350], "pressures_Pa": {"precursor": 10, "inhibitor": 100}}, "surfaces": {"Cu(111)": {"is": "bare Cu(111)", "work_function_eV": {"r²SCAN+rVV10": 4.93}}, "SiOCH": {"is": "methylated amorphous SiO₂ (a model of SiOCH), with 2.8 Si–CH₃ and 1.4 OH per nm²", "note": "This is one patch of 1.5 nm² of one glass, whose sites differ from each other and from other patches'. It has strained small rings, and hollows about 5 Å deep. Its methyls are all on top, where a real low-k film also has them inside, and often pores.", "slab's_band_edges_from_the_vacuum_eV": {"r²SCAN+rVV10": {"highest_filled": -7.73, "lowest_empty": -1.43}, "HSE06-D3(BJ)": {"highest_filled": -8.57, "lowest_empty": -1.24}}}}, "precursor_on_the_clean_surfaces": {"Cu(111)": {"cell": "0.88 nm², 64 atoms before the gas, 4×4 k-points and 510 eV", "whole_molecule": {"held_by": "no bond or hydrogen bond, going by distances", "shortest_distances_Å": {"its H to the face's Cu": 2.29}, "bader_charge_of_the_bound_molecule_e": -0.06, "binding_energy_eV": {"r²SCAN+rVV10": -1.11, "rev-vdW-DF2": -0.88, "optB88-vdW": -1.16, "spread": "0.28 eV (25%)"}, "vibrations": "calculated", "desorption": {"log10_prefactor_per_second_at_250_C": 16.8, "log10_rate_constant_per_second": {"r²SCAN+rVV10": [4.1, 6.6, 8.2], "rev-vdW-DF2": [6.8, 8.8, 10.0], "optB88-vdW": [3.6, 6.1, 7.8], "spread": [3.2, 2.7, 2.2]}}}, "fastest_reaction_by_r²SCAN+rVV10_at_250_C": {"equation": "Ru(EtCp)₂ → C₁₄H₁₇Ru* + H*, by C–H scission", "doubts": ["Some of these results are doubtful; see the notes after them."], "sort": "scission of one of its C–H bonds", "lengths_at_its_top_Å": {"C–H, parting": 1.61}, "bader_charge_of_the_gas's_atoms_at_its_end_e": -0.65, "barrier_eV": {"r²SCAN+rVV10": 1.07, "rev-vdW-DF2": 1.22, "optB88-vdW": 1.33, "spread": "0.26 eV (24%)"}, "top_eV": {"r²SCAN+rVV10": -0.04, "rev-vdW-DF2": 0.34, "optB88-vdW": 0.17, "spread": "0.38 eV"}, "reaction_energy_eV": {"r²SCAN+rVV10": -1.02, "rev-vdW-DF2": -0.47, "optB88-vdW": -0.62, "spread": "0.55 eV (54%)"}, "vibrations": "calculated and estimated", "log10_prefactor_per_second_at_250_C": 12.4, "notes_on_the_results": {"doubts": ["By r²SCAN+rVV10 at 250 °C its H could return within a second, so its rate holds only if that H is carried off.", "On its path the molecule comes near its periodic image, so the values include that contact."]}}, "log10_rate_of_the_fastest_reaction_per_site_per_second": {"r²SCAN+rVV10": [1.4, 1.3, 1.0], "rev-vdW-DF2": [-2.8, -2.4, -2.1], "optB88-vdW": [-1.5, -0.8, -0.7], "spread": [4.2, 3.7, 3.1]}, "other_reactions": [{"equation": "Ru(EtCp)₂ → Ru(EtCp)* + EtCp*", "doubts": ["Its top is the highest structure on the lowest way through all that DFT's search calculated, and may be no true saddle.", "Some of these results are doubtful; see the notes after them."], "r²SCAN+rVV10": {"top_eV": 0.21, "reaction_energy_eV": -0.8}, "notes_on_the_results": {"doubts": ["At 250 °C its product mostly falls back.", "On its path the molecule comes near its periodic image, so the values include that contact."]}}]}, "SiOCH": {"cell": "1.45 nm², 109 atoms before the gas, 1×1 k-points and 540 eV", "whole_molecule": {"held_by": "no bond or hydrogen bond, going by distances", "shortest_distances_Å": {"its C to the face's H": 2.1}, "bader_charge_of_the_bound_molecule_e": 0.03, "binding_energy_eV": {"r²SCAN+rVV10": -0.84, "rev-vdW-DF2": -0.77, "optB88-vdW": -1.1, "HSE06-D3(BJ)": -0.97, "ωB97M-V": -0.9, "spread": "0.33 eV (39%)"}, "vibrations": "calculated", "desorption": {"log10_prefactor_per_second_at_250_C": 17.3, "log10_rate_constant_per_second": {"r²SCAN+rVV10": [8.6, 10.3, 11.4], "rev-vdW-DF2": [9.3, 10.9, 11.9], "optB88-vdW": [5.5, 7.8, 9.3], "HSE06-D3(BJ)": [7.0, 9.0, 10.3], "ωB97M-V": [7.8, 9.6, 10.8], "spread": [3.8, 3.1, 2.6]}}}, "fastest_reaction_by_r²SCAN+rVV10_at_250_C": {"equation": "O–H* + Ru(EtCp)₂ → O–Ru(EtCp)* + EtCpH", "doubts": ["Some of these results are doubtful; see the notes after them."], "sort": "exchange of its EtCp with the face's O–H", "lengths_at_its_top_Å": {"O–H, parting": 1.24, "H–C, forming": 1.35, "Ru–O, forming": 2.17}, "barrier_eV": {"r²SCAN+rVV10": 2.02, "rev-vdW-DF2": 1.98, "optB88-vdW": 1.91, "HSE06-D3(BJ)": 2.21, "ωB97M-V": 2.35, "spread": "0.44 eV (22%)"}, "top_eV": {"r²SCAN+rVV10": 1.18, "rev-vdW-DF2": 1.2, "optB88-vdW": 0.81, "HSE06-D3(BJ)": 1.24, "ωB97M-V": 1.44, "spread": "0.63 eV (53%)"}, "reaction_energy_with_the_by_product_in_the_gas_eV": {"r²SCAN+rVV10": 1.98, "rev-vdW-DF2": 1.89, "optB88-vdW": 1.57, "HSE06-D3(BJ)": 1.96, "ωB97M-V": 2.02, "spread": "0.45 eV (23%)"}, "desorption_barrier_of_the_by_product_eV": {"r²SCAN+rVV10": 1.73, "rev-vdW-DF2": 1.62, "optB88-vdW": 1.71, "HSE06-D3(BJ)": 1.57, "ωB97M-V": 1.57, "spread": "0.16 eV (9%)"}, "vibrations": "calculated", "log10_prefactor_per_second_at_250_C": 12.2, "notes_on_the_results": {"doubts": ["A stretch of its way has no located saddle, and a higher one may lie there."]}}, "log10_rate_of_the_fastest_reaction_per_site_per_second": {"r²SCAN+rVV10": [-18.6, -14.5, -11.5], "rev-vdW-DF2": [-17.8, -13.6, -10.9], "optB88-vdW": [-13.9, -10.6, -8.3], "HSE06-D3(BJ)": [-18.7, -14.3, -11.4], "ωB97M-V": [-19.5, -15.1, -12.5], "spread": [5.6, 4.5, 4.2]}}}, "inhibitor_on_the_clean_surfaces": {"Cu(111)": {"cell": "0.88 nm², 64 atoms before the gas, 4×4 k-points and 510 eV", "whole_molecule": {"held_by": "1 bond between its N and the face's Cu", "shortest_distances_Å": {"its N to the face's Cu": 2.2}, "bader_charge_of_the_bound_molecule_e": 0.05, "binding_energy_eV": {"r²SCAN+rVV10": -1.04, "rev-vdW-DF2": -0.8, "optB88-vdW": -0.89, "spread": "0.24 eV (23%)"}, "vibrations": "calculated", "desorption": {"log10_prefactor_per_second_at_250_C": 16.6, "log10_rate_constant_per_second": {"r²SCAN+rVV10": [5.5, 7.6, 9.0], "rev-vdW-DF2": [8.3, 9.9, 11.0], "optB88-vdW": [7.2, 9.0, 10.2], "spread": [2.8, 2.3, 2.0]}}}, "fastest_reaction_by_r²SCAN+rVV10_at_250_C": {"equation": "NMe₃ → C₃H₈N* + H*, by C–H scission", "doubts": ["Some of these results are doubtful; see the notes after them."], "sort": "scission of one of its C–H bonds", "lengths_at_its_top_Å": {"C–H, parting": 2.03}, "bader_charge_of_the_gas's_atoms_at_its_end_e": -0.56, "barrier_eV": {"r²SCAN+rVV10": 1.19, "rev-vdW-DF2": 1.11, "optB88-vdW": 1.18, "spread": "0.08 eV (7%)"}, "top_eV": {"r²SCAN+rVV10": 0.15, "rev-vdW-DF2": 0.31, "optB88-vdW": 0.29, "spread": "0.16 eV (107%)"}, "reaction_energy_eV": {"r²SCAN+rVV10": -0.38, "rev-vdW-DF2": 0.06, "optB88-vdW": 0.09, "spread": "0.47 eV (124%)"}, "vibrations": "calculated", "log10_prefactor_per_second_at_250_C": 13.6, "notes_on_the_results": {"doubts": ["By r²SCAN+rVV10 at 250 °C its H could return within a second, so its rate holds only if that H is carried off.", "Its reaction energy is that of a lower form of the product, to which no way was calculated."]}}, "log10_rate_of_the_fastest_reaction_per_site_per_second": {"r²SCAN+rVV10": [0.9, 1.4, 1.6], "rev-vdW-DF2": [-0.6, -0.1, 0.3], "optB88-vdW": [-0.4, 0.1, 0.4], "spread": [1.5, 1.5, 1.3]}}, "SiOCH": {"cell": "1.45 nm², 109 atoms before the gas, 1×1 k-points and 540 eV", "whole_molecule": {"held_by": "1 hydrogen bond between its N and the face's H", "shortest_distances_Å": {"its N to the face's H": 1.62}, "bader_charge_of_the_bound_molecule_e": 0.09, "binding_energy_eV": {"r²SCAN+rVV10": -0.8, "rev-vdW-DF2": -0.78, "optB88-vdW": -0.92, "HSE06-D3(BJ)": -0.83, "ωB97M-V": -0.76, "spread": "0.16 eV (20%)"}, "vibrations": "calculated", "desorption": {"log10_prefactor_per_second_at_250_C": 16.2, "log10_rate_constant_per_second": {"r²SCAN+rVV10": [7.9, 9.5, 10.5], "rev-vdW-DF2": [8.1, 9.6, 10.7], "optB88-vdW": [6.4, 8.3, 9.5], "HSE06-D3(BJ)": [7.4, 9.1, 10.2], "ωB97M-V": [8.3, 9.8, 10.8], "spread": [1.9, 1.5, 1.3]}}}, "reactions": "None was found, of the sorts that are searched."}}, "inhibitor_layers": {"Cu(111)": {"form": "a layer of C₃H₈N from NMe₃, held by N–Cu and C–Cu bonds (NMe₃ → C₃H₈N* + ½ H₂)", "molecules_in_the_cell": 4, "molecules_per_nm2": 2.7, "height_Å": 4.0, "bonds_to_the_face": {"C–Cu": {"for_each_molecule": 1.8, "mean_Å": 2.18}, "N–Cu": {"for_each_molecule": 1.0, "mean_Å": 2.12}}, "share_of_the_face_hidden_from_above": 0.75, "widest_opening_from_above_Å": 2.1, "widest_opening_with_one_missing_Å": 5.8, "energy_of_adding_the_first_eV": {"r²SCAN+rVV10": -0.06, "rev-vdW-DF2": 0.21, "optB88-vdW": 0.18, "spread": "0.27 eV"}, "notes_on_the_results": {"doubts": ["By r²SCAN+rVV10 this form wouldn't be taken up in 100 s at 100 Pa and then stay for a second, between 100 and 300 °C, so the layer may not form.", "At 200 °C, with the inhibitor at 100 Pa and what it gives off at 0.1 Pa, this layer's free energy is about 2.0 eV a cell above that of the clean face, by r²SCAN+rVV10 and a lone molecule's thermal terms. So it would fill only with more of the inhibitor, or less of that gas."]}}, "SiOCH": {"no_layer": "No layer was built, since by r²SCAN+rVV10 the whole molecule leaves within a second even at 100 °C, and no reaction that was found would leave a lasting product within an hour at 1 kPa and up to 400 °C."}}, "precursor_on_a_full_layer": {"Cu(111)": "It wasn't calculated, since this layer isn't shown to stay at any of these temperatures, by any of the methods."}, "precursor_on_a_layer_with_one_molecule_missing": {"Cu(111)": "It wasn't calculated, since this layer isn't shown to stay at any of these temperatures, by any of the methods."}, "comparison": {"about": "These are calculated steps on ideal slabs, and no forecast of whether or where a film grows, even where the methods agree. A rule that we built on such steps called 22 of 50 published cases of selective deposition rightly (44%), where always saying “no selectivity” gets 25. What follows comes from the same states as the rates above. The precursor's uptake is how often an empty site gains it for at least a second. Where the bound molecule stays that long, every collision is assumed to count, less any that a calculated saddle before that state turns back. Otherwise it's the collisions times the chance of its likeliest reaction that leaves its central atom there. It has a range where a product can fall back or carry that atom off, or where the whole molecule, if it ignored its neighbours, would fill most sites but leaves within a second, as the further step that uses that state up takes a second or no time. Where r²SCAN+rVV10 has a by-product leave within that second, its calculated exit is the further step, and gives no range. By our own criterion the inhibitor stays where a lone molecule takes the layer's form within 100 s at 100 Pa, and then can't return to the gas within a second. A form that loses an H to a metal, or an acidic one to a bare metallic nitride's N or a metal's adsorbed O (whose hop to the metal is assumed), stays instead unless it's over 0.2 eV uphill in free energy, with that H adsorbed or gone as H₂ at 0.1 Pa, and always where we lack the H's energy. The layer is then taken to be complete, unless heat removes one of its molecules, or takes one over the top of a scission on a metal (other than a β hydrogen's), within a second, which may only thin it, and the precursor then has no rate. Nor has it where a form that wouldn't last crosses such a top, or loses one of two fragments other than H, sooner than it returns to the gas. Otherwise, where no form stays the surface is taken to be clean, though a few molecules may still break there, and where only another form does, whose layer wasn't calculated, the precursor has no rate. A layer is full by our own cut-off on what a further molecule gains, and a missing molecule's site is as it was before the inhibitor came. Further bonds, cross-links and reactions of a molecule's leftover ligands are left out, and only a few sorts of loss were searched. A form that has given off a by-product is assumed not to return, though on a hydroxylated oxide it might, by taking a neighbouring OH's proton.", "the_inhibitor's_fate": {"Cu(111)": {"r²SCAN+rVV10": ["doesn't stay", "doesn't stay", "doesn't stay"], "rev-vdW-DF2": ["doesn't stay", "doesn't stay", "doesn't stay"], "optB88-vdW": ["doesn't stay", "doesn't stay", "doesn't stay"]}, "SiOCH": {"r²SCAN+rVV10": ["doesn't stay", "doesn't stay", "doesn't stay"], "rev-vdW-DF2": ["doesn't stay", "doesn't stay", "doesn't stay"], "optB88-vdW": ["doesn't stay", "doesn't stay", "doesn't stay"], "HSE06-D3(BJ)": ["doesn't stay", "doesn't stay", "doesn't stay"], "ωB97M-V": ["doesn't stay", "doesn't stay", "doesn't stay"]}}, "log10_of_the_precursor's_uptake_on_Cu(111)_over_that_on_SiOCH": {"without the inhibitor": {"r²SCAN+rVV10": ["16.4 to 22.8", 15.8, 12.6], "rev-vdW-DF2": ["12.1 to 15.0", 11.2, 8.9], "optB88-vdW": ["9.4 to 18.1", 9.8, 7.6], "spread": [7.8, 6.0, 5.0]}}, "at_250_C": {"the inhibitor": "By r²SCAN+rVV10, on Cu(111) the inhibitor doesn't stay, and on SiOCH it doesn't stay.", "without the inhibitor": "By r²SCAN+rVV10, on Cu(111) the precursor is taken up by reacting (Ru(EtCp)₂ → C₁₄H₁₇Ru* + H*, by C–H scission), at about 10^1 s⁻¹. On Cu(111) that holds only if the H that it loses doesn't return. On SiOCH the precursor is taken up by reacting (O–H* + Ru(EtCp)₂ → O–Ru(EtCp)* + EtCpH), at under 10^-10 s⁻¹. On SiOCH part of that reaction's way has no calculated top, so the rate may be too high. Its calculated uptake is at least tenfold faster on Cu(111) by all 3 methods."}}, "run_times": {"about": "Measured hours of all the calculations that this pair draws on, most of which other records share. A card is a GPU.", "programs": ["dft", "dft", "PET-MAD-S 1.6.0", "simple-dftd3 1.7"], "r²SCAN+rVV10": {"core_hours": 886.09, "card_hours": 0.04}, "rev-vdW-DF2": {"core_hours": 45.61}, "optB88-vdW": {"core_hours": 45.52}, "HSE06-D3(BJ)": {"core_hours": 0.18, "card_hours": 0.04}, "ωB97M-V": {"core_hours": 0.58, "card_hours": 0.09}, "searches, and other runs": {"core_hours": 214.47, "card_hours": 0.09}}}